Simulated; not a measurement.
{"formula": "Zr2IrPt5", "space_group": "Pbam", "property": "orbital make-up of the electronic states", "method": {"name": "r²SCAN, with Löwdin's projections of the states", "program": "our DFT code", "known_error": "In our tests on 61 crystals, our DFT code and VASP agreed within 0.05 eV on a centre and 1 point on a share nine times in ten, but another choice of orbitals often changes a share by 10 to 60% of itself, and typically moves a centre by 0.1 eV, or by 0.3 for an early metal's d and 0.7 for a metal's p."}, "notes": ["Our DFT code projects the states on free atoms' orbitals, made orthogonal by Löwdin's method, and our own script averages over energy, so counts and shares are approximate.", "A shell's centre is the mean energy of the middle 80% of its filled states, over all its element's atoms, and its marks are the means around their 10% and 90% points. Its count includes its share of the bonds, so a formally empty shell has one too.", "Energies are from the Fermi level, and states are counted down to −12 eV, or −17 for Zr 4d. A shell may have gaps between its marks, so its centre is a mean and needn't be a level. Weight in a distant band can pull a mark far out, and the centre too.", "Densities of states are of both spins, and are converged to about 5%, except beside narrow peaks and in dips. Those at the Fermi level are averaged over about 0.1 eV, so beside a steep edge they take in its tail.", "The rest of the states lies in shells that aren't named, such as most elements' outer s, or in no orbital, as between the atoms. Most metals' empty p shells aren't projected on, so their neighbours' counts and shares take in part of that weight.", "These states are calculated without spin–orbit coupling, which would split Ir 5d and Pt 5d."], "values": {"filled_shells": {"Zr 4d": {"electrons_per_atom": 2.9, "centre_eV": -3.78, "lower_mark_eV": -6.3, "upper_mark_eV": -1.1}, "Ir 5d": {"electrons_per_atom": 8.0, "centre_eV": -2.94, "lower_mark_eV": -5.6, "upper_mark_eV": -0.8}, "Pt 5d": {"electrons_per_atom": 8.9, "centre_eV": -3.77, "lower_mark_eV": -5.9, "upper_mark_eV": -1.4}}, "states_at_the_fermi_level_per_eV_per_atom": 0.4, "mean_states_per_eV_per_atom_in_ranges_from_the_fermi_level": {"−1.5 to 0 eV": 0.69, "−0.3 to 0 eV": 0.52, "0 to 0.3 eV": 0.28, "0 to 1.5 eV": 0.33}, "shares_at_the_fermi_level_percent": {"Pt 5d": 62, "Ir 5d": 23, "Zr 4d": 6, "the rest": 8}, "states_at_the_fermi_level_per_eV_per_atom_of_its_element": {"Zr 4d": 0.1, "Ir 5d": 0.75, "Pt 5d": 0.4}}, "structure": {"cell": {"a": 5.681, "b": 11.365, "c": 3.99}, "sites": [["Zr", "4g", 0.2435, 0.1224, 0], ["Ir", "2b", 0, 0, 0.5], ["Pt", "2d", 0, 0.5, 0.5], ["Pt", "4g", 0.2496, 0.8756, 0], ["Pt", "4h", 0.0029, 0.7504, 0.5]], "relaxed_in": "r²SCAN", "starting_structure": "a calculated one from the Alexandria database"}, "ground_state": {"method": "r²SCAN", "program": "our DFT code", "energy_above_hull_meV_per_atom": 10, "magnetic_order": "none"}, "notes_on_the_results": {"notes": ["Within 1.5 eV of the Fermi level the density of states, per eV and atom and averaged over about 0.1 eV, is highest (1.54) at the upper end of that range. Within 1.5 eV of the Fermi level it is lowest (0.029) at +0.65 eV."]}, "run_times": {"this_property": ["Our DFT code, r²SCAN single point with density of states (16 atoms, 162 k-points, 1,224-point k-mesh for the density of states): 79 s on 16 vCPUs (Intel Xeon)."]}}